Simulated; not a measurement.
{"series": "on β-Si₃N₄(0001) with 6.0 NH₂ and 6.0 NH per nm²: MMe₄ binds at N–H and loses Me as CH₄", "what_changes": "the central atom M", "about": "These values are gathered from the members' own records, and the series may have further members that aren't given here. A pair of members is compared in the methods that have both. The methods disagree on it if two put it in opposite orders, each by more than any stated margin, and it's otherwise too close to tell if one is within that margin. Signs are counted likewise. A percentage is null where the mean size is within the margin. Agreement between methods doesn't show that they're right.", "quantities": [{"quantity": "the barrier from the lowest earlier minimum on the surface to the saddle, in eV", "methods_and_checks": ["Plane-wave PAW DFT on slabs in VASP 6.6.1, with no zero-point terms. A learned potential proposed the structures, r²SCAN+rVV10 converged them, and any other method is a single point on those. This sort of step missed our check against measurements. Against 4 measured apparent activation energies, of silanes with silica's OH and of water with Al–CH₃, with zero-point terms added, r²SCAN+rVV10 was off by 0.27 eV on average (31% of their mean size), and too low in 2. On the same structures the error was 0.26 eV (30%) in HSE06-D3(BJ), 0.28 eV (33%) in rev-vdW-DF2, 0.48 eV (56%) in RPBE. Of 5 differences over 0.3 eV between those cases, r²SCAN+rVV10 had the right sign in 3, and was off by 0.45 eV (55%) on average. One reference was measured in supercritical CO₂, and one is our slope through two measured rates. No barrier of a metal precursor, or on a nitride, was checked. As a rough test of energies, one molecule's ligand exchanges in r²SCAN+rVV10 released this share of a whole cycle's measured heat, which includes the film's condensation: 72% for Al₂O₃. These checks, and any counts of repeated searches, are from calculations in our DFT code, another code. On our DFT code's structures for 81 cases, VASP's barriers and energies differed from that code's by a mean 0.016 eV in r²SCAN+rVV10 (1.4% of their mean size), by 0.009 eV or less in HSE06-D3(BJ) and RPBE (under 1%), and by 0.031 eV in rev-vdW-DF2 (3%). In the 38 quickest of 64 cases that were repeated whole, r²SCAN+rVV10's values differed by a median 0.013 eV (1%). But three of those searches ended with another path or site, and had values up to fourfold, or 1.5 eV, apart. RPBE has no dispersion term, so can put a state that dispersion binds, as it does a large adsorbed molecule, far too high. The methods' agreement is therefore also counted without it. A value “on a cluster” is a hybrid's on the slab, corrected to the named method on a cluster that is cut from it, and so isn't independent of that hybrid's."], "members": [{"member": "Ge", "r²SCAN+rVV10": 2.47, "CCSD(T) on a cluster": 2.63, "HSE06-D3(BJ)": 2.48, "rev-vdW-DF2": 2.44, "RPBE": 2.98, "ωB97M-V on a cluster": 2.58}, {"member": "Si", "r²SCAN+rVV10": 2.35, "CCSD(T) on a cluster": 2.45, "HSE06-D3(BJ)": 2.33, "rev-vdW-DF2": 2.33, "RPBE": 3.01, "ωB97M-V on a cluster": 2.42}, {"member": "Sn", "r²SCAN+rVV10": 1.84, "CCSD(T) on a cluster": 2.03, "HSE06-D3(BJ)": 1.9, "rev-vdW-DF2": 1.84, "RPBE": 2.27, "ωB97M-V on a cluster": 2.02}], "agreement": {"margin": 0.03, "all methods but CCSD(T) on a cluster and RPBE and ωB97M-V on a cluster": {"on_each_member's_sign": {"agree": 3, "disagree": 0}, "on_each_pair's_order": {"agree": 3, "disagree": 0}}, "all methods": {"on_each_member's_sign": {"agree": 3, "disagree": 0}, "on_each_pair's_order": {"agree": 2, "disagree": 0, "too_close_to_tell": 1}}, "HSE06-D3(BJ) against r²SCAN+rVV10": {"on_each_member's_sign": {"agree": 3, "disagree": 0}, "on_each_pair's_order": {"agree": 3, "disagree": 0}, "mean_difference": 0.0167, "mean_absolute_difference_as_percent_of_the_mean_size": 1.4, "mean_absolute_difference_in_changes_between_members_as_percent_of_their_mean_size": 12.7}, "rev-vdW-DF2 against r²SCAN+rVV10": {"on_each_member's_sign": {"agree": 3, "disagree": 0}, "on_each_pair's_order": {"agree": 3, "disagree": 0}, "mean_difference": -0.0167, "mean_absolute_difference_as_percent_of_the_mean_size": 0.8, "mean_absolute_difference_in_changes_between_members_as_percent_of_their_mean_size": 4.8}, "CCSD(T) on a cluster against r²SCAN+rVV10": {"on_each_member's_sign": {"agree": 3, "disagree": 0}, "on_each_pair's_order": {"agree": 3, "disagree": 0}, "mean_difference": 0.15, "mean_absolute_difference_as_percent_of_the_mean_size": 6.8, "mean_absolute_difference_in_changes_between_members_as_percent_of_their_mean_size": 14.3}, "RPBE against r²SCAN+rVV10": {"on_each_member's_sign": {"agree": 3, "disagree": 0}, "on_each_pair's_order": {"agree": 2, "disagree": 0, "too_close_to_tell": 1}, "mean_difference": 0.533, "mean_absolute_difference_as_percent_of_the_mean_size": 24.0, "mean_absolute_difference_in_changes_between_members_as_percent_of_their_mean_size": 36.5}, "ωB97M-V on a cluster against r²SCAN+rVV10": {"on_each_member's_sign": {"agree": 3, "disagree": 0}, "on_each_pair's_order": {"agree": 3, "disagree": 0}, "mean_difference": 0.12, "mean_absolute_difference_as_percent_of_the_mean_size": 5.4, "mean_absolute_difference_in_changes_between_members_as_percent_of_their_mean_size": 17.5}}}, {"quantity": "the largest rise on the whole way from the reactants to the products, any desorption included, in eV", "methods_and_checks": ["Plane-wave PAW DFT on slabs in VASP 6.6.1, with no zero-point terms. A learned potential proposed the structures, r²SCAN+rVV10 converged them, and any other method is a single point on those. This sort of step missed our check against measurements. Against 4 measured apparent activation energies, of silanes with silica's OH and of water with Al–CH₃, with zero-point terms added, r²SCAN+rVV10 was off by 0.27 eV on average (31% of their mean size), and too low in 2. On the same structures the error was 0.26 eV (30%) in HSE06-D3(BJ), 0.28 eV (33%) in rev-vdW-DF2, 0.48 eV (56%) in RPBE. Of 5 differences over 0.3 eV between those cases, r²SCAN+rVV10 had the right sign in 3, and was off by 0.45 eV (55%) on average. One reference was measured in supercritical CO₂, and one is our slope through two measured rates. No barrier of a metal precursor, or on a nitride, was checked. As a rough test of energies, one molecule's ligand exchanges in r²SCAN+rVV10 released this share of a whole cycle's measured heat, which includes the film's condensation: 72% for Al₂O₃. These checks, and any counts of repeated searches, are from calculations in our DFT code, another code. On our DFT code's structures for 81 cases, VASP's barriers and energies differed from that code's by a mean 0.016 eV in r²SCAN+rVV10 (1.4% of their mean size), by 0.009 eV or less in HSE06-D3(BJ) and RPBE (under 1%), and by 0.031 eV in rev-vdW-DF2 (3%). In the 38 quickest of 64 cases that were repeated whole, r²SCAN+rVV10's values differed by a median 0.013 eV (1%). But three of those searches ended with another path or site, and had values up to fourfold, or 1.5 eV, apart. RPBE has no dispersion term, so can put a state that dispersion binds, as it does a large adsorbed molecule, far too high. The methods' agreement is therefore also counted without it. A value “on a cluster” is a hybrid's on the slab, corrected to the named method on a cluster that is cut from it, and so isn't independent of that hybrid's."], "members": [{"member": "Ge", "r²SCAN+rVV10": 2.47, "CCSD(T) on a cluster": 2.63, "HSE06-D3(BJ)": 2.48, "rev-vdW-DF2": 2.44, "RPBE": 3.26, "ωB97M-V on a cluster": 2.58}, {"member": "Si", "r²SCAN+rVV10": 2.35, "CCSD(T) on a cluster": 2.45, "HSE06-D3(BJ)": 2.33, "rev-vdW-DF2": 2.33, "RPBE": 3.19, "ωB97M-V on a cluster": 2.42}, {"member": "Sn", "r²SCAN+rVV10": 1.84, "CCSD(T) on a cluster": 2.03, "HSE06-D3(BJ)": 1.9, "rev-vdW-DF2": 1.84, "RPBE": 2.57, "ωB97M-V on a cluster": 2.02}], "agreement": {"margin": 0.03, "all methods but CCSD(T) on a cluster and RPBE and ωB97M-V on a cluster": {"on_each_member's_sign": {"agree": 3, "disagree": 0}, "on_each_pair's_order": {"agree": 3, "disagree": 0}}, "all methods": {"on_each_member's_sign": {"agree": 3, "disagree": 0}, "on_each_pair's_order": {"agree": 3, "disagree": 0}}, "HSE06-D3(BJ) against r²SCAN+rVV10": {"on_each_member's_sign": {"agree": 3, "disagree": 0}, "on_each_pair's_order": {"agree": 3, "disagree": 0}, "mean_difference": 0.0167, "mean_absolute_difference_as_percent_of_the_mean_size": 1.4, "mean_absolute_difference_in_changes_between_members_as_percent_of_their_mean_size": 12.7}, "rev-vdW-DF2 against r²SCAN+rVV10": {"on_each_member's_sign": {"agree": 3, "disagree": 0}, "on_each_pair's_order": {"agree": 3, "disagree": 0}, "mean_difference": -0.0167, "mean_absolute_difference_as_percent_of_the_mean_size": 0.8, "mean_absolute_difference_in_changes_between_members_as_percent_of_their_mean_size": 4.8}, "CCSD(T) on a cluster against r²SCAN+rVV10": {"on_each_member's_sign": {"agree": 3, "disagree": 0}, "on_each_pair's_order": {"agree": 3, "disagree": 0}, "mean_difference": 0.15, "mean_absolute_difference_as_percent_of_the_mean_size": 6.8, "mean_absolute_difference_in_changes_between_members_as_percent_of_their_mean_size": 14.3}, "RPBE against r²SCAN+rVV10": {"on_each_member's_sign": {"agree": 3, "disagree": 0}, "on_each_pair's_order": {"agree": 3, "disagree": 0}, "mean_difference": 0.787, "mean_absolute_difference_as_percent_of_the_mean_size": 35.4, "mean_absolute_difference_in_changes_between_members_as_percent_of_their_mean_size": 17.5}, "ωB97M-V on a cluster against r²SCAN+rVV10": {"on_each_member's_sign": {"agree": 3, "disagree": 0}, "on_each_pair's_order": {"agree": 3, "disagree": 0}, "mean_difference": 0.12, "mean_absolute_difference_as_percent_of_the_mean_size": 5.4, "mean_absolute_difference_in_changes_between_members_as_percent_of_their_mean_size": 17.5}}}, {"quantity": "the saddle's energy from the gas, in eV", "methods_and_checks": ["Plane-wave PAW DFT on slabs in VASP 6.6.1, with no zero-point terms. A learned potential proposed the structures, r²SCAN+rVV10 converged them, and any other method is a single point on those. This sort of step missed our check against measurements. Against 4 measured apparent activation energies, of silanes with silica's OH and of water with Al–CH₃, with zero-point terms added, r²SCAN+rVV10 was off by 0.27 eV on average (31% of their mean size), and too low in 2. On the same structures the error was 0.26 eV (30%) in HSE06-D3(BJ), 0.28 eV (33%) in rev-vdW-DF2, 0.48 eV (56%) in RPBE. Of 5 differences over 0.3 eV between those cases, r²SCAN+rVV10 had the right sign in 3, and was off by 0.45 eV (55%) on average. One reference was measured in supercritical CO₂, and one is our slope through two measured rates. No barrier of a metal precursor, or on a nitride, was checked. As a rough test of energies, one molecule's ligand exchanges in r²SCAN+rVV10 released this share of a whole cycle's measured heat, which includes the film's condensation: 72% for Al₂O₃. These checks, and any counts of repeated searches, are from calculations in our DFT code, another code. On our DFT code's structures for 81 cases, VASP's barriers and energies differed from that code's by a mean 0.016 eV in r²SCAN+rVV10 (1.4% of their mean size), by 0.009 eV or less in HSE06-D3(BJ) and RPBE (under 1%), and by 0.031 eV in rev-vdW-DF2 (3%). In the 38 quickest of 64 cases that were repeated whole, r²SCAN+rVV10's values differed by a median 0.013 eV (1%). But three of those searches ended with another path or site, and had values up to fourfold, or 1.5 eV, apart. RPBE has no dispersion term, so can put a state that dispersion binds, as it does a large adsorbed molecule, far too high. The methods' agreement is therefore also counted without it. A value “on a cluster” is a hybrid's on the slab, corrected to the named method on a cluster that is cut from it, and so isn't independent of that hybrid's."], "members": [{"member": "Ge", "r²SCAN+rVV10": 2.02, "CCSD(T) on a cluster": 2.15, "HSE06-D3(BJ)": 1.99, "rev-vdW-DF2": 2.06, "RPBE": 3.26, "ωB97M-V on a cluster": 2.1}, {"member": "Si", "r²SCAN+rVV10": 1.91, "CCSD(T) on a cluster": 1.98, "HSE06-D3(BJ)": 1.86, "rev-vdW-DF2": 1.94, "RPBE": 3.19, "ωB97M-V on a cluster": 1.96}, {"member": "Sn", "r²SCAN+rVV10": 1.34, "CCSD(T) on a cluster": 1.48, "HSE06-D3(BJ)": 1.34, "rev-vdW-DF2": 1.41, "RPBE": 2.57, "ωB97M-V on a cluster": 1.48}], "agreement": {"margin": 0.03, "all methods but CCSD(T) on a cluster and RPBE and ωB97M-V on a cluster": {"on_each_member's_sign": {"agree": 3, "disagree": 0}, "on_each_pair's_order": {"agree": 3, "disagree": 0}}, "all methods": {"on_each_member's_sign": {"agree": 3, "disagree": 0}, "on_each_pair's_order": {"agree": 3, "disagree": 0}}, "HSE06-D3(BJ) against r²SCAN+rVV10": {"on_each_member's_sign": {"agree": 3, "disagree": 0}, "on_each_pair's_order": {"agree": 3, "disagree": 0}, "mean_difference": -0.0267, "mean_absolute_difference_as_percent_of_the_mean_size": 1.5, "mean_absolute_difference_in_changes_between_members_as_percent_of_their_mean_size": 7.4}, "rev-vdW-DF2 against r²SCAN+rVV10": {"on_each_member's_sign": {"agree": 3, "disagree": 0}, "on_each_pair's_order": {"agree": 3, "disagree": 0}, "mean_difference": 0.0467, "mean_absolute_difference_as_percent_of_the_mean_size": 2.7, "mean_absolute_difference_in_changes_between_members_as_percent_of_their_mean_size": 5.9}, "CCSD(T) on a cluster against r²SCAN+rVV10": {"on_each_member's_sign": {"agree": 3, "disagree": 0}, "on_each_pair's_order": {"agree": 3, "disagree": 0}, "mean_difference": 0.113, "mean_absolute_difference_as_percent_of_the_mean_size": 6.5, "mean_absolute_difference_in_changes_between_members_as_percent_of_their_mean_size": 10.3}, "RPBE against r²SCAN+rVV10": {"on_each_member's_sign": {"agree": 3, "disagree": 0}, "on_each_pair's_order": {"agree": 3, "disagree": 0}, "mean_difference": 1.25, "mean_absolute_difference_as_percent_of_the_mean_size": 71.2, "mean_absolute_difference_in_changes_between_members_as_percent_of_their_mean_size": 7.4}, "ωB97M-V on a cluster against r²SCAN+rVV10": {"on_each_member's_sign": {"agree": 3, "disagree": 0}, "on_each_pair's_order": {"agree": 3, "disagree": 0}, "mean_difference": 0.09, "mean_absolute_difference_as_percent_of_the_mean_size": 5.1, "mean_absolute_difference_in_changes_between_members_as_percent_of_their_mean_size": 13.2}}}, {"quantity": "the adsorption energy, in eV", "methods_and_checks": ["Plane-wave PAW DFT on slabs in VASP 6.6.1, with no zero-point terms. A learned potential proposed the structures, r²SCAN+rVV10 converged them, and any other method is a single point on those. This sort of step missed our check against measurements. Against 4 measured apparent activation energies, of silanes with silica's OH and of water with Al–CH₃, with zero-point terms added, r²SCAN+rVV10 was off by 0.27 eV on average (31% of their mean size), and too low in 2. On the same structures the error was 0.26 eV (30%) in HSE06-D3(BJ), 0.28 eV (33%) in rev-vdW-DF2, 0.48 eV (56%) in RPBE. Of 5 differences over 0.3 eV between those cases, r²SCAN+rVV10 had the right sign in 3, and was off by 0.45 eV (55%) on average. One reference was measured in supercritical CO₂, and one is our slope through two measured rates. No barrier of a metal precursor, or on a nitride, was checked. As a rough test of energies, one molecule's ligand exchanges in r²SCAN+rVV10 released this share of a whole cycle's measured heat, which includes the film's condensation: 72% for Al₂O₃. These checks, and any counts of repeated searches, are from calculations in our DFT code, another code. On our DFT code's structures for 81 cases, VASP's barriers and energies differed from that code's by a mean 0.016 eV in r²SCAN+rVV10 (1.4% of their mean size), by 0.009 eV or less in HSE06-D3(BJ) and RPBE (under 1%), and by 0.031 eV in rev-vdW-DF2 (3%). In the 38 quickest of 64 cases that were repeated whole, r²SCAN+rVV10's values differed by a median 0.013 eV (1%). But three of those searches ended with another path or site, and had values up to fourfold, or 1.5 eV, apart. RPBE has no dispersion term, so can put a state that dispersion binds, as it does a large adsorbed molecule, far too high. The methods' agreement is therefore also counted without it. A value “on a cluster” is a hybrid's on the slab, corrected to the named method on a cluster that is cut from it, and so isn't independent of that hybrid's."], "members": [{"member": "Ge", "r²SCAN+rVV10": -0.45, "CCSD(T) on a cluster": -0.48, "HSE06-D3(BJ)": -0.49, "rev-vdW-DF2": -0.38, "RPBE": 0.27, "ωB97M-V on a cluster": -0.48}, {"member": "Si", "r²SCAN+rVV10": -0.43, "CCSD(T) on a cluster": -0.46, "HSE06-D3(BJ)": -0.48, "rev-vdW-DF2": -0.39, "RPBE": 0.19, "ωB97M-V on a cluster": -0.46}, {"member": "Sn", "r²SCAN+rVV10": -0.51, "CCSD(T) on a cluster": -0.55, "HSE06-D3(BJ)": -0.56, "rev-vdW-DF2": -0.43, "RPBE": 0.3, "ωB97M-V on a cluster": -0.54}], "agreement": {"margin": 0.03, "all methods but CCSD(T) on a cluster and RPBE and ωB97M-V on a cluster": {"on_each_member's_sign": {"agree": 3, "disagree": 0}, "on_each_pair's_order": {"agree": 2, "disagree": 0, "too_close_to_tell": 1}}, "all methods": {"on_each_member's_sign": {"agree": 0, "disagree": 3}, "on_each_pair's_order": {"agree": 0, "disagree": 1, "too_close_to_tell": 2}}, "HSE06-D3(BJ) against r²SCAN+rVV10": {"on_each_member's_sign": {"agree": 3, "disagree": 0}, "on_each_pair's_order": {"agree": 2, "disagree": 0, "too_close_to_tell": 1}, "mean_difference": -0.0467, "mean_absolute_difference_as_percent_of_the_mean_size": 10.1, "mean_absolute_difference_in_changes_between_members_as_percent_of_their_mean_size": 12.5}, "rev-vdW-DF2 against r²SCAN+rVV10": {"on_each_member's_sign": {"agree": 3, "disagree": 0}, "on_each_pair's_order": {"agree": 2, "disagree": 0, "too_close_to_tell": 1}, "mean_difference": 0.0633, "mean_absolute_difference_as_percent_of_the_mean_size": 13.7, "mean_absolute_difference_in_changes_between_members_as_percent_of_their_mean_size": 50.0}, "CCSD(T) on a cluster against r²SCAN+rVV10": {"on_each_member's_sign": {"agree": 3, "disagree": 0}, "on_each_pair's_order": {"agree": 2, "disagree": 0, "too_close_to_tell": 1}, "mean_difference": -0.0333, "mean_absolute_difference_as_percent_of_the_mean_size": 7.2, "mean_absolute_difference_in_changes_between_members_as_percent_of_their_mean_size": 12.5}, "RPBE against r²SCAN+rVV10": {"on_each_member's_sign": {"agree": 0, "disagree": 3}, "on_each_pair's_order": {"agree": 0, "disagree": 1, "too_close_to_tell": 2}, "mean_difference": 0.717, "mean_absolute_difference_as_percent_of_the_mean_size": 154.7, "mean_absolute_difference_in_changes_between_members_as_percent_of_their_mean_size": 237.5}, "ωB97M-V on a cluster against r²SCAN+rVV10": {"on_each_member's_sign": {"agree": 3, "disagree": 0}, "on_each_pair's_order": {"agree": 2, "disagree": 0, "too_close_to_tell": 1}, "mean_difference": -0.03, "mean_absolute_difference_as_percent_of_the_mean_size": 6.5, "mean_absolute_difference_in_changes_between_members_as_percent_of_their_mean_size": 0.0}}}, {"quantity": "the reaction energy, in eV", "methods_and_checks": ["Plane-wave PAW DFT on slabs in VASP 6.6.1, with no zero-point terms. A learned potential proposed the structures, r²SCAN+rVV10 converged them, and any other method is a single point on those. This sort of step missed our check against measurements. Against 4 measured apparent activation energies, of silanes with silica's OH and of water with Al–CH₃, with zero-point terms added, r²SCAN+rVV10 was off by 0.27 eV on average (31% of their mean size), and too low in 2. On the same structures the error was 0.26 eV (30%) in HSE06-D3(BJ), 0.28 eV (33%) in rev-vdW-DF2, 0.48 eV (56%) in RPBE. Of 5 differences over 0.3 eV between those cases, r²SCAN+rVV10 had the right sign in 3, and was off by 0.45 eV (55%) on average. One reference was measured in supercritical CO₂, and one is our slope through two measured rates. No barrier of a metal precursor, or on a nitride, was checked. As a rough test of energies, one molecule's ligand exchanges in r²SCAN+rVV10 released this share of a whole cycle's measured heat, which includes the film's condensation: 72% for Al₂O₃. These checks, and any counts of repeated searches, are from calculations in our DFT code, another code. On our DFT code's structures for 81 cases, VASP's barriers and energies differed from that code's by a mean 0.016 eV in r²SCAN+rVV10 (1.4% of their mean size), by 0.009 eV or less in HSE06-D3(BJ) and RPBE (under 1%), and by 0.031 eV in rev-vdW-DF2 (3%). In the 38 quickest of 64 cases that were repeated whole, r²SCAN+rVV10's values differed by a median 0.013 eV (1%). But three of those searches ended with another path or site, and had values up to fourfold, or 1.5 eV, apart. RPBE has no dispersion term, so can put a state that dispersion binds, as it does a large adsorbed molecule, far too high. The methods' agreement is therefore also counted without it. A value “on a cluster” is a hybrid's on the slab, corrected to the named method on a cluster that is cut from it, and so isn't independent of that hybrid's."], "members": [{"member": "Ge", "r²SCAN+rVV10": -0.59, "CCSD(T) on a cluster": -0.73, "HSE06-D3(BJ)": -0.69, "rev-vdW-DF2": -0.54, "RPBE": 0.08, "ωB97M-V on a cluster": -0.7}, {"member": "Si", "r²SCAN+rVV10": -0.97, "CCSD(T) on a cluster": -1.11, "HSE06-D3(BJ)": -1.06, "rev-vdW-DF2": -0.9, "RPBE": -0.25, "ωB97M-V on a cluster": -1.08}, {"member": "Sn", "r²SCAN+rVV10": -0.66, "CCSD(T) on a cluster": -0.8, "HSE06-D3(BJ)": -0.75, "rev-vdW-DF2": -0.6, "RPBE": 0.01, "ωB97M-V on a cluster": -0.76}], "agreement": {"margin": 0.03, "all methods but CCSD(T) on a cluster and RPBE and ωB97M-V on a cluster": {"on_each_member's_sign": {"agree": 3, "disagree": 0}, "on_each_pair's_order": {"agree": 3, "disagree": 0}}, "all methods": {"on_each_member's_sign": {"agree": 1, "disagree": 1, "too_close_to_tell": 1}, "on_each_pair's_order": {"agree": 3, "disagree": 0}}, "HSE06-D3(BJ) against r²SCAN+rVV10": {"on_each_member's_sign": {"agree": 3, "disagree": 0}, "on_each_pair's_order": {"agree": 3, "disagree": 0}, "mean_difference": -0.0933, "mean_absolute_difference_as_percent_of_the_mean_size": 12.6, "mean_absolute_difference_in_changes_between_members_as_percent_of_their_mean_size": 2.6}, "rev-vdW-DF2 against r²SCAN+rVV10": {"on_each_member's_sign": {"agree": 3, "disagree": 0}, "on_each_pair's_order": {"agree": 3, "disagree": 0}, "mean_difference": 0.06, "mean_absolute_difference_as_percent_of_the_mean_size": 8.1, "mean_absolute_difference_in_changes_between_members_as_percent_of_their_mean_size": 5.3}, "CCSD(T) on a cluster against r²SCAN+rVV10": {"on_each_member's_sign": {"agree": 3, "disagree": 0}, "on_each_pair's_order": {"agree": 3, "disagree": 0}, "mean_difference": -0.14, "mean_absolute_difference_as_percent_of_the_mean_size": 18.9, "mean_absolute_difference_in_changes_between_members_as_percent_of_their_mean_size": 0.0}, "RPBE against r²SCAN+rVV10": {"on_each_member's_sign": {"agree": 1, "disagree": 1, "too_close_to_tell": 1}, "on_each_pair's_order": {"agree": 3, "disagree": 0}, "mean_difference": 0.687, "mean_absolute_difference_as_percent_of_the_mean_size": 92.8, "mean_absolute_difference_in_changes_between_members_as_percent_of_their_mean_size": 13.2}, "ωB97M-V on a cluster against r²SCAN+rVV10": {"on_each_member's_sign": {"agree": 3, "disagree": 0}, "on_each_pair's_order": {"agree": 3, "disagree": 0}, "mean_difference": -0.107, "mean_absolute_difference_as_percent_of_the_mean_size": 14.4, "mean_absolute_difference_in_changes_between_members_as_percent_of_their_mean_size": 2.6}}}]}